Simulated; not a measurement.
{"formula": "K3Tm2BiSe6", "space_group": "C2/m", "property": "effective masses", "method": {"name": "r²SCAN+rVV10 without spin–orbit coupling or phonons, as the bare bands' conductivity masses, averaged over each edge's carriers at 300 K", "program": "Our DFT code and BoltzTraP2 26.3.1", "known_error": "Without spin–orbit coupling, masses in compounds of Tl, Pb, Bi, Po or At can be far off, and in our tests on two lead chalcogenides were about four times the measured ones or more."}, "notes": ["A carrier's mass is the harmonic mean over directions.", "The distance to the next band is the least at one k-point, among the states within 0.1 eV of the edge.", "Spin–orbit coupling on its heavy atoms can change the masses markedly.", "Real 4f levels, which are left out, can lie within the gap, and then take the place of a band edge.", "Coordinates of k are in the reciprocal axes of the conventional cell.", "The remaining notes are on the crystal's structure and ground state.", "Tm is calculated as trivalent, with its 4f electrons held in the core, so their moment and levels are left out. Its PAW file is pslibrary's, regenerated with an added f projector that was set by agreement with VASP.", "Tm's empty 4f level may really lie below the conduction band, and narrow the gap.", "Without spin–orbit coupling, the gap in r²SCAN+rVV10 of a compound of Pb, Bi or Po can be far wider than the real one, as it is in PbTe and Bi₂Te₃.", "With spin–orbit coupling a gap in r²SCAN+rVV10 is usually too narrow, so it needn't be nearer the real one than the gap without.", "The ground state's values with spin–orbit coupling are our DFT code's without it, plus the changes that VASP finds in r²SCAN, since our DFT code can't add it with our PAW files that hold 4f electrons in the core."], "caution": "The crystal's structure or ground state is in some doubt; see the notes after the results.", "values": {"electron_mass_mₑ": 0.77, "electron_masses_by_direction_mₑ": {"at 15° from the normal to the ab plane": 0.61, "along b": 0.8, "at 15° from a": 0.97}, "electron_density_of_states_mass_mₑ": 1.3, "effective_density_of_conduction_states_at_300_K_per_cm3": 3.8e+19, "conduction_bottom_at": "zone-boundary point k = (0, 1, 0)", "distance_to_the_next_conduction_band_eV": 0.25, "hole_mass_mₑ": 1.4, "hole_masses_by_direction_mₑ": {"along a": 0.91, "along b": 1.0, "normal to the ab plane": 12}, "hole_density_of_states_mass_mₑ": 5.2, "effective_density_of_valence_states_at_300_K_per_cm3": 3e+20, "valence_top_at": "near k = (0.21, 0, −0.09)", "distance_to_the_next_valence_band_eV": 0.09}, "structure": {"cell": {"a": 7.224, "b": 12.511, "c": 7.921, "beta": 107.7}, "sites": [["K", "2a", 0, 0, 0], ["K", "4g", 0, 0.3369, 0], ["Tm", "4h", 0, 0.1671, 0.5], ["Bi", "2d", 0, 0.5, 0.5], ["Se", "4i", 0.2247, 0, 0.7069], ["Se", "8j", 0.2415, 0.328, 0.7082]], "relaxed_in": "r²SCAN+rVV10", "starting_structure": "a calculated one from the Alexandria database"}, "ground_state": {"method": "r²SCAN+rVV10", "program": "our DFT code", "energy_above_hull_meV_per_atom": 1, "magnetic_order_without_4f_moments": "none"}, "notes_on_the_results": {"notes": ["The remaining notes are on the crystal's structure and ground state.", "The ground state's band edges weren't searched for again with spin–orbit coupling, so its gap with that may be too wide."]}, "run_times": {"this_property": ["Our DFT code, r²SCAN+rVV10 single point with band energies, 6 runs (12 atoms, 30 k-points): from 12 s (bands at 53 k-points) to 64 s (bands at 292 k-points) on 16 vCPUs (Intel Xeon), summing to 3.6 min.", "Our DFT code, r²SCAN+rVV10 single point with band energies (12 atoms, 30 k-points, bands at 1 k-point): 28 s on 4 vCPUs (Intel Xeon).", "BoltzTraP2, band interpolation and Boltzmann transport (12 atoms, 8 bands, 627 irreducible k-points): 33 s on 4 vCPUs (AMD EPYC).", "Together these used 62 vCPU-minutes."]}}